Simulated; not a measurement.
{"formula": "PNF2", "space_group": "Cmc2_1", "property": "core-level binding energy in X-ray photoemission", "of": {"line": "F 1s"}, "method": {"name": "HSE06 without the valence electrons' spin–orbit coupling, with a core electron taken out of one atom in a supercell of 48 atoms, and the valence electrons relaxed (ΔSCF)", "program": "dft", "known_error": "In our tests without moments, this calculation in HSE06 missed 25 measured lines of B to Ti by 0.45 eV on average, mostly on the low side."}, "notes": ["The hole leaves the supercell charged. The DFT code adds 1.05 eV for its periodic images, with the electrons' permittivity of 2.0 to 2.7 that it gives in r²SCAN.", "Counted from the valence band's top, an energy tells as much of that top as of the atom's charge, and a spectrum that is counted from the Fermi level would lie higher.", "The energies are the calculation's own, with no measured line to set their scale. In the supercell, the DFT code's search for a lower state of the electrons was off. Satellites, vibrations and surfaces are left out.", "The remaining notes are on the crystal's structure and ground state.", "The gap of a halide in r²SCAN+rVV10 is typically 25 to 35% too narrow, by our tests."], "structure": {"cell": {"a": 8.373, "b": 5.143, "c": 4.907}, "sites": [["P", "4a", 0, 0.144, 0], ["N", "4a", 0, 0.0999, 0.3135], ["F", "8b", 0.1399, 0.3279, 0.9304]], "relaxed_in": "r²SCAN+rVV10", "starting_structure": "a calculated one from the Materials Project"}, "values": {"binding_energy_from_the_valence_band_top_eV": 683.72, "counted_from": "the valence band's top"}, "ground_state": {"method": "r²SCAN+rVV10", "program": "dft", "energy_above_hull_meV_per_atom": 0, "magnetic_order": "none"}, "notes_on_the_results": {"notes": ["The same calculation in plain r²SCAN gives 685.32 eV. Part of that difference is the core's own, and alike in all of the element's crystals."]}, "run_times": {"this_property": ["HSE06 single point (8 atoms, 48 k-points): 6 s on 16 vCPUs (AMD EPYC).", "r²SCAN DFPT permittivity and Born charges with their ground state (8 atoms, 96 k-points, further k-points of its own for the field's response): 9 s on 4 vCPUs (AMD EPYC).", "pydefect, image-charge correction: 2 s on 4 vCPUs (Intel Xeon).", "HSE06 ΔSCF core-level binding energy from a ground state and a spin-polarised core-hole run (48 atoms, 8 k-points): 15 min on 16 vCPUs (AMD EPYC).", "r²SCAN+rVV10 single point (8 atoms, 48 k-points): 4 s on 4 vCPUs (AMD EPYC).", "r²SCAN single point (8 atoms, 48 k-points): 5 s on 4 vCPUs (AMD EPYC).", "r²SCAN ΔSCF core-level binding energy from a ground state and a spin-polarised core-hole run (48 atoms, 8 k-points): 23 s on 16 vCPUs (AMD EPYC).", "Together these used 4.2 vCPU-hours."]}}